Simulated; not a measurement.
{"formula": "Sc6Ni2Ru", "space_group": "Immm", "property": "relaxed structure and formation energy", "method": {"name": "r²SCAN", "program": "dft", "known_error": "On alloys and other crystals with few anions or none in our tests, it missed measured formation enthalpies by 0.05 eV per atom and volumes by 1.5% on average. Its competing phases and elements may have used any of our builds. Put on one zero, their energies agreed within 0.13 meV per atom in nine of ten, but about one magnetic run in fifty ended in another state."}, "notes": ["A learned potential took the relaxation's first steps, and DFT finished it. No distortion of lower symmetry was looked for, except any that an order of spins or orbitals brings, so the crystal may be unstable against one.", "The hull is built from a list of measured and predicted phases of these elements, in the same method. Most of those were relaxed by a learned potential and then loosely by DFT, which in a few left the potential's cell as it was.", "In our tests the cohesive energies of 22 transition metals missed by 0.4 eV per atom on average, and a compound carries its elements' errors in proportion.", "The states at the Fermi level are averaged over about 0.1 eV.", "A label such as Sc1 counts that element's sites, in the structure's order.", "The formation energy is relative to hcp Sc (ferromagnetic in r²SCAN, unlike the real metal; the moments lower that metal by about 40 meV per Sc atom), ferromagnetic fcc Ni and hcp Ru.", "Our list of phases has no other structure of this formula, so none was compared."], "caution": "Some of these results are doubtful; see the notes after them.", "values": {"formation_energy_eV_per_atom": -0.373, "energy_above_hull_meV_per_atom": 20, "cohesive_energy_eV_per_atom": 4.79, "band_gap_eV": 0.0, "states_at_fermi_level_per_eV_per_atom": 0.78, "unenhanced_sommerfeld_coefficient_mJ_per_K2_per_mol_of_atoms": 1.84, "density_g_per_cm3": 4.77, "volume_Å3_per_atom": 18.87, "magnetic_order": "ferromagnetic", "kind_of_order_is_decided_in_this_method": false, "net_moment_μB_per_formula_unit": 0.58, "dimensions_of_bonding": 3, "is_polar": false, "nearest_neighbours_Å": {"Ni–Ni": 2.19, "Sc–Ni": 2.52, "Sc–Ru": 2.64}, "neighbours": {"Sc1": "3 Ni (1 at 2.52 and 2 at 2.70 Å), 9 Sc at 3.09 to 3.32 Å and 1 Ru at 3.10 Å", "Sc2": "3 Ni (1 at 2.75 and 2 at 2.88 Å), 2 Ru at 2.77 and 3.52 Å and 9 Sc at 3.06 to 3.28 Å", "Sc3": "2 Ru at 2.64 and 2.83 Å, 2 Ni at 2.71 and 2.85 Å and 9 Sc at 3.18 to 3.32 Å", "Ni1": "1 Ni at 2.56 Å, 8 Sc (4 at 2.70, 2 at 2.71 and 2 at 2.75 Å) and 1 Ru at 3.01 Å", "Ni2": "1 Ni at 2.19 Å and 8 Sc (2 at 2.52, 2 at 2.85 and 4 at 2.88 Å)", "Ru1": "8 Sc (4 at 2.77 and 4 at 2.83 Å) and 2 Ni at 3.01 Å", "Ru2": "12 Sc (4 at 2.64, 4 at 3.10 and 4 at 3.52 Å)"}, "lowest_mixture_of_other_formulas": [{"formula": "Sc2Ni", "space_group": "Pnma", "share_of_atoms": 0.667, "formation_energy_eV_per_atom": -0.337, "structure_is_by_analogy": true}, {"formula": "Sc2Ru", "space_group": "I4/mmm", "share_of_atoms": 0.333, "formation_energy_eV_per_atom": -0.506, "structure_is_from": "OQMD"}], "energy_above_that_mixture_meV_per_atom": 20}, "structure": {"cell": {"a": 8.582, "b": 8.81, "c": 8.984}, "sites": [["Sc", "8l", 0, 0.1752, 0.2006], ["Sc", "8m", 0.322, 0, 0.2573], ["Sc", "8n", 0.3113, 0.2638, 0], ["Ni", "4e", 0.1492, 0, 0], ["Ni", "4g", 0, 0.3756, 0], ["Ru", "2b", 0, 0.5, 0.5], ["Ru", "2c", 0.5, 0.5, 0]], "relaxed_in": "r²SCAN", "before_relaxation": {"source": "a calculated one from the Alexandria database", "space_group": "Immm", "cell": {"a": 8.606, "b": 8.854, "c": 8.997}, "sites": [["Sc", "8l", 0, 0.1728, 0.2043], ["Sc", "8m", 0.3231, 0, 0.2598], ["Sc", "8n", 0.3102, 0.2606, 0], ["Ni", "4e", 0.1508, 0, 0], ["Ni", "4g", 0, 0.3726, 0], ["Ru", "2b", 0, 0.5, 0.5], ["Ru", "2c", 0.5, 0.5, 0]]}}, "notes_on_the_results": {"notes": ["The relaxed crystal is itself among the listed phases, one from Alexandria.", "The magnetic order is undecided, since the lowest states are too close to rank with confidence. DFT often gives a metal weak moments that the real one lacks, so this one's may not be real."]}, "run_times": {"relaxation_and_ground_state": ["The learned potential PET-OMat, first guess at the structure, which DFT may not use (18 atoms): 10 s on 4 vCPUs (AMD EPYC).", "r²SCAN single point, 2 runs (18 atoms): 22 s (108 k-points, light settings) and 45 s (3×3×3 k-mesh, spin-polarised) on 4 vCPUs (AMD EPYC).", "r²SCAN single point, 11 runs: from 15 s (18 atoms, 108 k-points, spin-polarised, light settings) to 88 s (36 atoms, 48 k-points, spin-polarised, light settings) on 16 vCPUs (AMD EPYC), summing to 6.3 min.", "r²SCAN relaxation, 2 runs (18 atoms, 108 k-points, 5 steps): 19 s and 39 s (spin-polarised) on 16 vCPUs (AMD EPYC).", "r²SCAN single point with band energies (18 atoms, 256 k-points, bands at 153 k-points, spin-polarised): 71 s on 16 vCPUs (AMD EPYC).", "Together these used 2.4 vCPU-hours."]}}